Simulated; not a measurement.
{"reaction": "TaCl(NMe2)4 → Ta(NMe2)4 + Cl", "what": "Loss of Cl from chlorotetrakis(dimethylamido)tantalum as a radical, in the gas", "ligands": {"NMe2": "dimethylamido"}, "about": "Each species is calculated as one uncharged molecule in vacuum, in its lowest form found, whatever its form in a real solid, liquid or vapour. Molecules are chosen to fill series, and some have never been made.", "series": ["Loss of Cl from TaClZ4 as a radical, in the gas", "Loss of Cl from TaClₙ(NMe2)₅₋ₙ as a radical, in the gas"], "method": {"program": "The DFT code, in Gaussian basis sets, with all electrons and scalar relativity (X2C).", "structures": "Shapes, conformers and spins were searched with the learned potential OrbMol-v2. The lowest few of each spin were then relaxed in PBE0-D3(BJ), which also gave the harmonic vibrations. That used x2c-TZVPPall on C and H, and the energies' basis on other atoms.", "energies": "Single points on those structures, each with a search for lower electronic states, in x2c-TZVPPall (quadruple zeta from K on) with added diffuse functions, and with no counterpoise correction. Open shells are unrestricted, and so is a singlet where that lowers it. Each species has the spin that is lowest in ωB97M-V, which is the main method. ωB97M(2) is a double hybrid. Its second-order term can fail badly for a partly filled d shell, above all in the first row.", "thermal_terms": "An ideal gas at 1 bar, of rigid rotors with PBE0-D3(BJ)'s unscaled harmonic vibrations. The entropy of modes under about 100 cm⁻¹ is damped by Grimme's formula. Only one conformer counts, so entropies and free energies of floppy molecules are rough. All the methods share these terms, and the spin–orbit shift.", "charges_and_bond_orders": "Intrinsic charges and spin populations come from the DFT code's own form of intrinsic atomic orbitals, and bond orders are Wiberg–Mayer indices in similar orbitals.", "spin_orbit_coupling": "Its shift is that of self-consistent two-component PBE0, in a triple-zeta basis with spin–orbit core potentials on heavy atoms. A light degenerate radical has its first-order lowering instead, and a free F, Cl or Br atom has its hydride's shift plus that lowering (an atom's from the DFT code's built-in PBE atom)."}, "check_against_measurements": "On 30 measured transition metals' bond enthalpies (nearly all to F, Cl or methyl, and none of them to Zr or Hf), ωB97M-V is off by a mean of 18 kJ/mol (4.8%), and passes the marks that were set beforehand. Its changes between like molecules are 23% off, and 47 of the 49 clear ones have the right sign. The other methods' mean errors are PBE0-D3(BJ) 3.7%, r²SCAN-D4 6.2%, ωB97M(2) 5.3%, CCSD(T) 3.8% on 25. CCSD(T)'s leaves out 1 case with a free Cu atom or opposed spins, withheld by a rule made after this check showed that such values can be far off.", "check_of_the_search": "Of 139 random reactions that were searched again, with 2.5 times the effort and other random starts, 0 of 263 species and 2 of 32 saddles came out over 4 kJ/mol lower. The largest fall in a barrier was 41 kJ/mol (13%). The reaction enthalpies moved by a mean of 0.1 kJ/mol (0.04%). That leaves out 1 whose repeat hadn't ended.", "products_less_reactants": {"enthalpy_at_298_K_kJ_per_mol": {"ωB97M-V": 414.2, "PBE0-D3(BJ)": 415.3, "r²SCAN-D4": 432.7, "ωB97M(2)": 426.2}, "agreement": "The 4 values agree on its sign. They span 19 kJ/mol, or 4% of ωB97M-V's.", "its_parts_kJ_per_mol": {"ωB97M-V electronic energy": 424.5, "spin–orbit shift": -4.1, "PBE0-D3(BJ) zero-point energy": -8.8, "heating to 298 K": 2.6}, "PBE0-D3(BJ)_entropy_at_298_K_J_per_mol_K": 131, "ωB97M-V_Gibbs_energy_at_1_bar_kJ_per_mol": {"298 K": 375, "500 K": 349, "700 K": 323}, "D3(BJ)_dispersion's_part_of_PBE0's_value_kJ_per_mol": 20.4}, "the_broken_bond_in_PBE0-D3(BJ)": {"ligand": "Cl", "distances_Å": {"Ta–Cl": 2.459}, "bond_order": 0.61, "relaxed_force_constant_N_per_m": 131, "ligand's_intrinsic_charge_e": -0.54, "ligand's_Bader_charge_e": -0.72, "electronic_energy_to_part_the_unrelaxed_fragments_kJ_per_mol": 544, "their_relaxation_afterwards_kJ_per_mol": {"the rest": -119, "the ligand": 0}}, "ceilings_on_the_rate": {"method": "A rough ceiling, as no path was searched: the equilibrium constant, times the rate at which the two products would rejoin if every collision of hard spheres 5 Å across did so, and at most kT/h. A barrier to rejoining, a change of spin or the need to line up makes the real rate lower, perhaps by powers of ten. It's the forward rate alone, in the high-pressure limit, so a small molecule at a reactor's pressure can be far slower, and a surface far faster. The rates aren't checked against measurements, and an error of 10 kJ/mol changes one 8-fold at 300 °C. The methods share their entropies, whose error can be tenfold too, and isn't in the spread.", "200 °C": {"log10_of_the_rate_per_s": {"ωB97M-V": -29.1, "PBE0-D3(BJ)": -29.2, "r²SCAN-D4": -31.1, "ωB97M(2)": -30.4}, "spread_across_methods_in_powers_of_ten": 2.0, "in_ωB97M-V": {"set_by": "the products' parting", "ΔH_kJ_per_mol": 414, "log10_of_the_prefactor_of_exp(−ΔH/RT)_per_s": 16.7}}, "300 °C": {"log10_of_the_rate_per_s": {"ωB97M-V": -21.1, "PBE0-D3(BJ)": -21.2, "r²SCAN-D4": -22.8, "ωB97M(2)": -22.2}, "spread_across_methods_in_powers_of_ten": 1.7, "in_ωB97M-V": {"set_by": "the products' parting", "ΔH_kJ_per_mol": 414, "log10_of_the_prefactor_of_exp(−ΔH/RT)_per_s": 16.6}}, "400 °C": {"log10_of_the_rate_per_s": {"ωB97M-V": -15.6, "PBE0-D3(BJ)": -15.7, "r²SCAN-D4": -17.0, "ωB97M(2)": -16.5}, "spread_across_methods_in_powers_of_ten": 1.4, "in_ωB97M-V": {"set_by": "the products' parting", "ΔH_kJ_per_mol": 414, "log10_of_the_prefactor_of_exp(−ΔH/RT)_per_s": 16.6}}}, "species": [{"species": "TaCl(NMe2)4", "name": "chlorotetrakis(dimethylamido)tantalum", "formula": "C8H24ClN4Ta", "spin": "singlet", "starts_relaxed": {"by the learned potential": 32, "by DFT, until clearly higher": 3}, "in_PBE0-D3(BJ)": {"bonds_to_the_centre": [{"ligand": "Cl", "count": 1, "distances_Å": {"Ta–Cl": 2.459}, "bond_order": 0.61, "relaxed_force_constant_N_per_m": 131, "ligand's_intrinsic_charge_e": -0.54}, {"ligand": "NMe2", "count": 1, "distances_Å": {"Ta–N": 2.019}, "bond_order": 0.92, "relaxed_force_constant_N_per_m": 293, "ligand's_intrinsic_charge_e": -0.29}, {"ligand": "NMe2", "count": 1, "distances_Å": {"Ta–N": 1.959}, "bond_order": 1.07, "relaxed_force_constant_N_per_m": 356, "ligand's_intrinsic_charge_e": -0.19}, {"ligand": "NMe2", "count": 1, "distances_Å": {"Ta–N": 1.974}, "bond_order": 1.04, "relaxed_force_constant_N_per_m": 327, "ligand's_intrinsic_charge_e": -0.22}, {"ligand": "NMe2", "count": 1, "distances_Å": {"Ta–N": 1.986}, "bond_order": 1.0, "relaxed_force_constant_N_per_m": 315, "ligand's_intrinsic_charge_e": -0.26}], "angles_degrees": {"Cl–Ta–N": [89, 90, 178], "N–Ta–N": [89, 91, 93, 118, 120, 123]}, "centre's_charge_e": {"intrinsic": 1.5, "Bader": 2.67}, "dipole_moment_D": 3.71, "highest_filled_level_eV": -5.91, "orbital_gap_eV": 5.12, "zero_point_energy_kJ_per_mol": 863.6, "entropy_at_298_K_J_per_mol_K": 648, "strongest_harmonic_infrared_bands_[cm⁻¹,km/mol]": [[560, 111], [994, 540], [1291, 103], [2984, 310], [2990, 393]], "atoms_Å": "Ta 0.000 0.000 0.000; Cl 0.267 2.200 1.066; C 0.856 -2.554 -1.346; N -0.285 -1.778 -0.913; C -1.492 -2.544 -1.091; H 1.778 -1.981 -1.252; H 0.963 -3.469 -0.748; H 0.750 -2.865 -2.395; H -2.361 -1.977 -0.766; H -1.461 -3.481 -0.515; H -1.631 -2.830 -2.143; C -2.689 0.701 -1.185; N -1.938 0.280 -0.034; C -2.700 0.268 1.189; H -2.070 0.672 -2.085; H -3.053 1.729 -1.062; H -3.560 0.054 -1.358; H -3.045 1.279 1.442; H -2.089 -0.082 2.024; H -3.576 -0.388 1.108; C 2.423 1.303 -1.241; N 1.191 0.582 -1.463; C 0.899 0.435 -2.868; H 2.677 1.338 -0.183; H 2.343 2.341 -1.588; H 3.250 0.823 -1.780; H 1.737 -0.040 -3.395; H 0.721 1.408 -3.343; H 0.015 -0.186 -3.016; C 1.886 -0.254 2.419; N 0.845 -0.828 1.596; C 0.410 -2.097 2.137; H 2.247 0.684 2.006; H 1.518 -0.043 3.431; H 2.730 -0.951 2.507; H 1.247 -2.805 2.206; H -0.364 -2.547 1.518; H 0.007 -1.972 3.151"}}, {"species": "Ta(NMe2)4", "name": "tetrakis(dimethylamido)tantalum", "formula": "C8H24N4Ta", "spin": "doublet", "⟨S²⟩_in_ωB97M-V": 0.753, "starts_relaxed": {"by the learned potential": 32, "by DFT, until clearly higher": 1}, "in_PBE0-D3(BJ)": {"bonds_to_the_centre": [{"ligand": "NMe2", "count": 4, "distances_Å": {"Ta–N": 1.99}, "bond_order": 0.96, "relaxed_force_constant_N_per_m": 335, "ligand's_intrinsic_charge_e": -0.33}], "angles_degrees": {"N–Ta–N": [108, 110, 111]}, "centre's_charge_e": {"intrinsic": 1.3, "Bader": 2.31}, "centre's_intrinsic_spin_population": 1.01, "dipole_moment_D": 0.0, "highest_filled_level_eV": -3.61, "orbital_gap_eV": 3.31, "zero_point_energy_kJ_per_mol": 854.8, "entropy_at_298_K_J_per_mol_K": 614, "strongest_harmonic_infrared_bands_[cm⁻¹,km/mol]": [[985, 471], [1204, 148], [2969, 992], [3005, 374], [3099, 189]], "atoms_Å": "Ta 0.000 0.000 0.000; C 2.120 -0.840 -2.006; N 1.041 0.069 -1.695; C 0.642 0.835 -2.853; H 3.018 -0.298 -2.335; H 1.849 -1.539 -2.812; H 2.392 -1.430 -1.128; H 0.330 0.188 -3.686; H 1.467 1.462 -3.222; H -0.193 1.495 -2.609; C 2.615 -0.008 1.542; N 1.252 -0.481 1.470; C 0.840 -1.101 2.708; H 2.757 0.716 2.357; H 3.318 -0.836 1.718; H 2.904 0.478 0.607; H -0.200 -1.429 2.647; H 1.454 -1.983 2.939; H 0.928 -0.412 3.561; C -2.734 -1.101 -0.734; N -1.450 -1.358 -0.124; C -1.255 -2.767 0.126; H -2.855 -0.035 -0.940; H -2.856 -1.645 -1.682; H -3.558 -1.409 -0.075; H -1.334 -3.364 -0.794; H -0.269 -2.948 0.560; H -2.005 -3.157 0.830; C -1.999 1.949 1.194; N -0.842 1.770 0.348; C -0.226 3.033 0.017; H -2.776 2.542 0.689; H -2.438 0.984 1.456; H -1.749 2.472 2.129; H 0.663 2.879 -0.598; H 0.077 3.592 0.915; H -0.914 3.678 -0.548"}}, {"species": "Cl", "name": "chlorine atom", "formula": "Cl", "smiles": "[Cl]", "spin": "doublet", "⟨S²⟩_in_ωB97M-V": 0.752}], "run_times": ["search over shapes, conformers and spins, with the learned potential OrbMol-v2, 2 runs (37 to 38 atoms): 265 to 342 s each on 4 vCPUs (AMD EPYC, Intel Xeon).", "PBE0-D3(BJ) relaxations and vibrations, in the DFT code, 2 runs (37 to 38 atoms): 719 to 1,406 s each on 16 vCPUs (AMD EPYC).", "single points in four functionals, with PBE0's charges and bond orders, in the DFT code, 2 runs (37 to 38 atoms): 318 to 371 s each on 16 vCPUs (AMD EPYC).", "PBE0-D3(BJ) relaxations and vibrations, in the DFT code (1 atoms): 5 s on 4 vCPUs (Intel Xeon).", "single points in four functionals, with PBE0's charges and bond orders, in the DFT code (1 atoms): 7 s on 4 vCPUs (Intel Xeon).", "PBE0 single points without and with spin–orbit coupling, in the DFT code, 2 runs (37 to 38 atoms): 45 to 158 s each on 16 vCPUs (AMD EPYC).", "PBE0 single points without and with spin–orbit coupling, in the DFT code (2 atoms): 3 s on 4 vCPUs (AMD EPYC).", "PBE0-D3(BJ) single points of the two unrelaxed fragments, in the DFT code (37 atoms): 41 s on 16 vCPUs (AMD EPYC)."]}